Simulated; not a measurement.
{"formula": "GdNiBi", "space_group": "F-43m", "property": "dielectric response", "method": {"name": "r²SCAN finite displacements for the vibrations and the Born charges, by forces and Berry phases, and HSE06 perturbation theory for the electronic permittivity, at 0 K, in its magnetic order and averaged over that order's domains", "program": "dft", "known_error": "In our tests of this method on magnetic insulators in which HSE06 gave a value, most of them with a U, the electronic permittivity was typically 5% from the measured one (12 crystals, whose mean errors reached 10%), and the static one typically 7% (15, many measured at room temperature, whose mean errors reached 21%)."}, "notes": ["Perturbation theory here doesn't take r²SCAN with spin, so the electronic permittivity is HSE06's, on the same structure.", "The indices and the reflectance, at normal incidence, hold well below the gap and above the vibrations, and the polarisability is by Clausius and Mossotti's relation.", "The listed frequencies are harmonic, at Γ and transverse, with each degenerate set given once. Stability away from Γ wasn't calculated.", "The static permittivity is for a cell that keeps its shape, so it leaves out any part from a piezoelectric strain.", "The values leave out spin–orbit coupling.", "The remaining notes are on the crystal's structure and ground state.", "Without spin–orbit coupling, the gap in r²SCAN of a compound of Pb, Bi or Po can be far wider than the real one, as it is in PbTe and Bi₂Te₃.", "r²SCAN can choose the wrong magnetic order, or give one to a crystal that really has none."], "caution": "Some of these results are doubtful; see the notes after them.", "structure": {"cell": {"a": 6.491}, "sites": [["Gd", "4a", 0, 0, 0], ["Ni", "4c", 0.25, 0.25, 0.25], ["Bi", "4b", 0.5, 0.5, 0.5]], "relaxed_in": "r²SCAN", "starting_structure": "a calculated one from the Materials Project"}, "values": {"static_permittivity": 20.9, "electronic_permittivity": 17.9, "ionic_permittivity": 2.93, "refractive_index": 4.24, "principal_refractive_indices": [4.236, 4.236, 4.236], "birefringence": 0.0, "reflectance_below_the_gap": 0.382, "electronic_polarisability_Å3_per_formula_unit": 13.9, "static_permittivity_tensor": [[20.9, 0, 0], [0, 20.9, 0], [0, 0, 20.9]], "electronic_permittivity_tensor": [[17.9, 0, 0], [0, 17.9, 0], [0, 0, 17.9]], "born_charges_e": [{"site": "Gd", "mean": 2.08}, {"site": "Ni", "mean": -2.03}, {"site": "Bi", "mean": -0.06}], "infrared_active_frequencies_cm-1": [133, 155], "permittivity_that_each_adds": [0.05, 2.88], "other_optical_frequencies_cm-1": [], "highest_polar_longitudinal_frequency_cm-1": 167}, "ground_state": {"method": "r²SCAN", "program": "dft", "energy_above_hull_meV_per_atom": 4, "magnetic_order": "antiferromagnetic"}, "notes_on_the_results": {"notes": ["Of the 2.93 that the ions add to the mean permittivity, 2.88 comes from the vibration at 155 cm⁻¹ (kinetic energy 78% Ni and 21% Gd). The polar vibrations' mean frequency, weighted by what each adds and taken over inverse squares, is 155 cm⁻¹.", "The lowest optical vibration's kinetic energy is 50% Bi and 42% Gd, and the highest one's 78% Ni and 21% Gd.", "Where the gap without exact exchange is narrow or closed, as it is here, HSE06's electronic permittivity can be far off.", "A comparison in PBEsol, with a U of 6.2 eV on Ni, on the crystal relaxed again, gave no result. In PBEsol+U the crystal has no gap, so it screens a steady field completely. That relaxation, and any run in PBEsol with phonons or Berry phases, count in this record's times, but not in its values."]}, "run_times": {"this_property": ["r²SCAN finite-difference Γ-point phonons with their ground state (6 atoms, 196 k-points, spin-polarised): 74 s on 16 vCPUs (Intel Xeon).", "r²SCAN single point with Berry-phase polarisation (6 atoms, 8×8×8 k-mesh, spin-polarised): 16 s on 4 vCPUs (AMD EPYC).", "r²SCAN single point with Berry-phase polarisation, 6 runs (6 atoms, 8×8×8 k-mesh, spin-polarised): 25 to 52 s each on 16 vCPUs (Intel Xeon), summing to 3.5 min.", "HSE06 single point (6 atoms, 64 k-points, spin-polarised): 18 s on 16 vCPUs (Intel Xeon).", "HSE06 DFPT permittivity and Born charges with their ground state (6 atoms, 64 k-points, 784-point non-uniform k-mesh for the field's response in a reduced basis, 3×3×3 k-mesh for the exact exchange in that response, spin-polarised): 40 min on 32 vCPUs (Intel Xeon).", "PBEsol+U single point, 2 runs (6 atoms, spin-polarised): 6 s (64 k-points) and 27 s (864 k-points) on 4 vCPUs (AMD EPYC).", "PBEsol+U relaxation (6 atoms, 256 k-points, spin-polarised, 5 steps): 18 s on 4 vCPUs (AMD EPYC).", "PBEsol+U single point with band energies, 2 runs (6 atoms, 864 k-points, spin-polarised): 24 s (bands at 181 k-points) and 35 s (bands at 523 k-points) on 16 vCPUs (AMD EPYC).", "PBEsol+U single point with band energies (6 atoms, 864 k-points, bands at 14 k-points, spin-polarised): 28 s on 4 vCPUs (AMD EPYC).", "Together these used 23 vCPU-hours."]}}